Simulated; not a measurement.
{"series": "The size of Si on a site of Ta in metals", "what_changes": "the host", "about": "These values are gathered from the members' own records, and the series may have further members that aren't given here. A pair of members is compared in the methods that have both. The methods disagree on it if two put it in opposite orders, each by more than any stated margin, and it's otherwise too close to tell if one is within that margin. Signs are counted likewise. A percentage is null where the mean size is within the margin. Agreement between methods doesn't show that they're right.", "quantities": [{"quantity": "the relaxation volume, in Å³", "methods_and_checks": ["Plane-wave PAW DFT, from supercells' stresses, with each method on its own lattice. On about 4×4×4 k-points the main method (PBEsol, or RPBE in Fe, Co and Ni) missed 63 measured volumes of solutes and vacancies in elemental metals by just over 25% of their mean size on average, with every clear sign right, which narrowly fails a mark that was set beforehand. It was worst in iron and for both vacancies that were checked, whose contractions came out about twice the measured ones. No compound was checked. The series' departures from straight lines depend on the k-mesh, and are unsure."], "members": [{"member": "WC-type TaN", "PBEsol": -1.5, "r²SCAN": -1.4, "RPBE": -1.3}, {"member": "rock-salt TaC", "PBEsol": -3.3, "r²SCAN": -3.4, "RPBE": -3.3}], "agreement": {"margin": 0.7, "all methods": {"on_each_member's_sign": {"agree": 2, "disagree": 0}, "on_each_pair's_order": {"agree": 1, "disagree": 0}}, "r²SCAN against PBEsol": {"on_each_member's_sign": {"agree": 2, "disagree": 0}, "on_each_pair's_order": {"agree": 1, "disagree": 0}, "mean_difference": 0.0, "mean_absolute_difference_as_percent_of_the_mean_size": 4.2, "mean_absolute_difference_in_changes_between_members_as_percent_of_their_mean_size": 11.1}, "RPBE against PBEsol": {"on_each_member's_sign": {"agree": 2, "disagree": 0}, "on_each_pair's_order": {"agree": 1, "disagree": 0}, "mean_difference": 0.1, "mean_absolute_difference_as_percent_of_the_mean_size": 4.2, "mean_absolute_difference_in_changes_between_members_as_percent_of_their_mean_size": 11.1}}}]}